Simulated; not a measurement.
{"reaction": "AlH2(NH2) → AlH(NH2) + H", "what": "Loss of H from amidodihydridoaluminium as a radical, in the gas", "ligands": {"NH2": "amido"}, "about": "Each species is calculated as one uncharged molecule in vacuum, in its lowest form found, whatever its form in a real solid, liquid or vapour. Molecules are chosen to fill series, and some have never been made.", "series": ["Loss of H from MH2(NH2) as a radical, in the gas", "Loss of X from Al(NH2)X2 as a radical, in the gas", "Loss of H from AlH2Z as a radical, in the gas"], "method": {"program": "The DFT code, in Gaussian basis sets, with all electrons and scalar relativity (X2C).", "structures": "Shapes, conformers and spins were searched with the learned potential OrbMol-v2. The lowest few of each spin were then relaxed in PBE0-D3(BJ), which also gave the harmonic vibrations. That used x2c-TZVPPall on C and H, and the energies' basis on other atoms.", "energies": "Single points on those structures, each with a search for lower electronic states, in x2c-TZVPPall (quadruple zeta from K on) with added diffuse functions, and with no counterpoise correction. Open shells are unrestricted, and so is a singlet where that lowers it. Each species has the spin that is lowest in ωB97M-V, which is the main method. ωB97M(2) is a double hybrid.", "CCSD(T)": "On restricted Hartree–Fock orbitals, in x2c-TZVPPall, plus MP2's change on going to x2c-QZVPPall with added diffuse functions. Hf to Hg instead have cc-pwCVTZ-PP and cc-pwCVQZ-PP, with core potentials. The valence is correlated, with any shells just under it, and the rest is frozen. It isn't extrapolated to a complete basis.", "thermal_terms": "An ideal gas at 1 bar, of rigid rotors with PBE0-D3(BJ)'s unscaled harmonic vibrations. The entropy of modes under about 100 cm⁻¹ is damped by Grimme's formula. Only one conformer counts, so entropies and free energies of floppy molecules are rough. All the methods share these terms, and the spin–orbit shift.", "charges_and_bond_orders": "Intrinsic charges and spin populations come from the DFT code's own form of intrinsic atomic orbitals, and bond orders are Wiberg–Mayer indices in similar orbitals.", "spin_orbit_coupling": "Only degenerate radicals' first-order lowering is counted, from their PBE0 orbitals, or for a free atom from the DFT code's built-in PBE atom."}, "check_against_measurements": "This reaction counts as unchecked, as the check had too few cases like it. On 36 measured main-group bond enthalpies (nearly all to H, halogens or alkyls, and none of them to Ga or In), ωB97M-V is off by a mean of 10 kJ/mol (3.1%), and passes the marks that were set beforehand.", "check_of_the_search": "Of 139 random reactions that were searched again, with 2.5 times the effort and other random starts, 0 of 263 species and 2 of 32 saddles came out over 4 kJ/mol lower. The largest fall in a barrier was 41 kJ/mol (13%). The reaction enthalpies moved by a mean of 0.1 kJ/mol (0.04%). That leaves out 1 whose repeat hadn't ended.", "products_less_reactants": {"enthalpy_at_298_K_kJ_per_mol": {"ωB97M-V": 367.1, "PBE0-D3(BJ)": 338.7, "r²SCAN-D4": 342.1, "ωB97M(2)": 361.1, "CCSD(T)": 360.3}, "agreement": "The 5 values agree on its sign. They span 28 kJ/mol, or 8% of ωB97M-V's.", "its_parts_kJ_per_mol": {"ωB97M-V electronic energy": 382.4, "spin–orbit shift": 0.0, "PBE0-D3(BJ) zero-point energy": -20.9, "heating to 298 K": 5.6}, "PBE0-D3(BJ)_entropy_at_298_K_J_per_mol_K": 121, "ωB97M-V_Gibbs_energy_at_1_bar_kJ_per_mol": {"298 K": 331, "500 K": 306, "700 K": 280}, "D3(BJ)_dispersion's_part_of_PBE0's_value_kJ_per_mol": 0.5}, "the_broken_bond_in_PBE0-D3(BJ)": {"ligand": "H", "distances_Å": {"Al–H": 1.582}, "bond_order": 0.92, "relaxed_force_constant_N_per_m": 214, "ligand's_intrinsic_charge_e": -0.24, "ligand's_Bader_charge_e": -0.74, "electronic_energy_to_part_the_unrelaxed_fragments_kJ_per_mol": 354, "their_relaxation_afterwards_kJ_per_mol": {"the rest": 0, "the ligand": 0}}, "ceilings_on_the_rate": {"method": "A rough ceiling, as no path was searched: the equilibrium constant, times the rate at which the two products would rejoin if every collision of hard spheres 5 Å across did so, and at most kT/h. A barrier to rejoining, a change of spin or the need to line up makes the real rate lower, perhaps by powers of ten. It's the forward rate alone, in the high-pressure limit, so a small molecule at a reactor's pressure can be far slower, and a surface far faster. The rates aren't checked against measurements, and an error of 10 kJ/mol changes one 8-fold at 300 °C. The methods share their entropies, whose error can be tenfold too, and isn't in the spread.", "200 °C": {"log10_of_the_rate_per_s": {"ωB97M-V": -23.6, "PBE0-D3(BJ)": -20.4, "r²SCAN-D4": -20.8, "ωB97M(2)": -22.9, "CCSD(T)": -22.8}, "spread_across_methods_in_powers_of_ten": 3.1, "in_ωB97M-V": {"set_by": "the products' parting", "ΔH_kJ_per_mol": 369, "log10_of_the_prefactor_of_exp(−ΔH/RT)_per_s": 17.2}}, "300 °C": {"log10_of_the_rate_per_s": {"ωB97M-V": -16.5, "PBE0-D3(BJ)": -13.9, "r²SCAN-D4": -14.2, "ωB97M(2)": -16.0, "CCSD(T)": -15.9}, "spread_across_methods_in_powers_of_ten": 2.6, "in_ωB97M-V": {"set_by": "the products' parting", "ΔH_kJ_per_mol": 370, "log10_of_the_prefactor_of_exp(−ΔH/RT)_per_s": 17.2}}, "400 °C": {"log10_of_the_rate_per_s": {"ωB97M-V": -11.5, "PBE0-D3(BJ)": -9.3, "r²SCAN-D4": -9.6, "ωB97M(2)": -11.1, "CCSD(T)": -11.0}, "spread_across_methods_in_powers_of_ten": 2.2, "in_ωB97M-V": {"set_by": "the products' parting", "ΔH_kJ_per_mol": 370, "log10_of_the_prefactor_of_exp(−ΔH/RT)_per_s": 17.2}}}, "species": [{"species": "AlH2(NH2)", "name": "amidodihydridoaluminium", "formula": "H4AlN", "spin": "singlet", "starts_relaxed": {"by the learned potential": 24, "by DFT, until clearly higher": 3}, "in_PBE0-D3(BJ)": {"bonds_to_the_centre": [{"ligand": "H", "count": 2, "distances_Å": {"Al–H": 1.582}, "bond_order": 0.92, "relaxed_force_constant_N_per_m": 214, "ligand's_intrinsic_charge_e": -0.24}, {"ligand": "NH2", "count": 1, "distances_Å": {"Al–N": 1.766}, "bond_order": 1.02, "relaxed_force_constant_N_per_m": 396, "ligand's_intrinsic_charge_e": -0.39}], "angles_degrees": {"H–Al–H": [124], "H–Al–N": [118]}, "centre's_charge_e": {"intrinsic": 0.87, "Bader": 2.29}, "dipole_moment_D": 1.14, "highest_filled_level_eV": -7.62, "orbital_gap_eV": 6.84, "zero_point_energy_kJ_per_mol": 101.8, "entropy_at_298_K_J_per_mol_K": 252, "strongest_harmonic_infrared_bands_[cm⁻¹,km/mol]": [[441, 203], [605, 149], [734, 121], [830, 194], [1934, 347]], "atoms_Å": "Al 0.000 0.000 0.000; H -0.380 0.913 -1.234; H 1.346 -0.821 0.121; N -1.155 -0.109 1.331; H -2.043 0.364 1.366; H -1.025 -0.657 2.165"}}, {"species": "AlH(NH2)", "name": "amidohydridoaluminium", "formula": "H3AlN", "spin": "doublet", "⟨S²⟩_in_ωB97M-V": 0.752, "starts_relaxed": {"by the learned potential": 24, "by DFT, until clearly higher": 3}, "in_PBE0-D3(BJ)": {"bonds_to_the_centre": [{"ligand": "H", "count": 1, "distances_Å": {"Al–H": 1.603}, "bond_order": 0.92, "relaxed_force_constant_N_per_m": 188, "ligand's_intrinsic_charge_e": -0.22}, {"ligand": "NH2", "count": 1, "distances_Å": {"Al–N": 1.773}, "bond_order": 1.04, "relaxed_force_constant_N_per_m": 377, "ligand's_intrinsic_charge_e": -0.39}], "angles_degrees": {"H–Al–N": [116]}, "centre's_charge_e": {"intrinsic": 0.61, "Bader": 1.52}, "centre's_intrinsic_spin_population": 0.88, "dipole_moment_D": 1.05, "highest_filled_level_eV": -5.52, "orbital_gap_eV": 3.47, "zero_point_energy_kJ_per_mol": 80.9, "entropy_at_298_K_J_per_mol_K": 258, "strongest_harmonic_infrared_bands_[cm⁻¹,km/mol]": [[400, 170], [718, 112], [799, 96], [1557, 37], [1815, 204]], "atoms_Å": "Al 0.000 0.000 0.000; H -0.917 -0.303 -1.279; N -0.864 0.206 1.535; H -1.865 0.143 1.639; H -0.437 0.402 2.425"}}, {"species": "H", "name": "hydrogen atom", "formula": "H", "smiles": "[H]", "spin": "doublet", "⟨S²⟩_in_ωB97M-V": 0.75}], "run_times": ["search over shapes, conformers and spins, with the learned potential OrbMol-v2, 2 runs (5 to 6 atoms): 17 to 30 s each on 4 vCPUs (AMD EPYC, Intel Xeon).", "PBE0-D3(BJ) relaxations and vibrations, in the DFT code, 3 runs (1 to 6 atoms): 4 to 68 s each on 4 vCPUs (AMD EPYC, Intel Xeon).", "single points in four functionals, with PBE0's charges and bond orders, in the DFT code, 3 runs (1 to 6 atoms): 7 to 28 s each on 4 vCPUs (AMD EPYC, Intel Xeon).", "CCSD(T) in a triple-zeta basis, and MP2 in a quadruple-zeta one, in the DFT code, 3 runs (1 to 6 atoms): 2 to 15 s each on 4 vCPUs (AMD EPYC).", "PBE0-D3(BJ) single points of the two unrelaxed fragments, in the DFT code (5 atoms): 7 s on 4 vCPUs (AMD EPYC)."]}